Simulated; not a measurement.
{"formula": "La2ZnCoO6", "space_group": "R-3", "property": "a calculation that gave no result", "of": {"calculation": "magnetocrystalline anisotropy", "settings": {"functional": "r2SCAN", "self-consistent": false}}, "method": {"name": "magnetocrystalline anisotropy, for the crystal as relaxed in r²SCAN+U (U = 2.3 eV on Co)", "program": "dft"}, "notes": ["The remaining notes are on the crystal's structure and ground state.", "In our tests on oxides, the gap in r²SCAN with a U missed measured ones by 0.5 eV on average, and was about as often too wide as too narrow.", "r²SCAN+U can choose the wrong magnetic order, or give one to a crystal that really has none."], "structure": {"cell": {"a": 5.52, "c": 13.186}, "sites": [["La", "6c", 0, 0, 0.2506], ["Zn", "3a", 0, 0, 0], ["Co", "3b", 0, 0, 0.5], ["O", "18f", 0.0161, 0.449, 0.2478]], "relaxed_in": "r²SCAN+U (U = 2.3 eV on Co)", "starting_structure": "a calculated one from the Materials Project"}, "ground_state": {"method": "r²SCAN+U", "program": "dft", "energy_above_hull_meV_per_atom": 0, "magnetic_order": "antiferromagnetic"}, "notes_on_the_results": {"notes": ["The anisotropy is not settled, since r²SCAN loses the gap that the crystal has in its ground state; and since the spins' response to spin–orbit coupling comes out unstable in second variation. The finest k-mesh has 196 points, with a smearing of 0.1 eV. An unstable response may be the method's fault, or the calculated collinear order may be no minimum."]}, "run_times": {"this_calculation": ["r²SCAN single point with force-theorem magnetic anisotropy, stopped by an error, 3 runs (20 atoms, 49 k-points, spin-polarised): 30 to 69 s each on 16 vCPUs (AMD EPYC), summing to 2.3 min.", "r²SCAN single point (20 atoms, 49 k-points, spin-polarised): 57 s on 4 vCPUs (AMD EPYC).", "r²SCAN single point (20 atoms, 196 k-points, spin-polarised): 47 s on 16 vCPUs (AMD EPYC).", "pymatgen, Ewald sums of magnetic dipoles: 1 s on 4 vCPUs (Intel Xeon).", "Together these used 53 vCPU-minutes."]}}